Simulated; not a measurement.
{"pair": "C–Co", "atomic_numbers": [6, 27], "series": ["Short-range repulsion between C and another atom", "Short-range repulsion between Co and another atom"], "about": "The energy of two neutral atoms as they're pushed together, over that of the separate atoms in the same method. It sets how an ion scatters and slows in plasma etching, sputtering and implantation. Each value is that of the lowest electronic state found with the nuclei at rest. A real collision can be too fast to stay in that state, and can eject electrons, and in a solid the neighbours change the last few eV.", "method": "All-electron calculations in PySCF, spin-unrestricted, with scalar relativity (spin-free X2C), Gaussian nuclei, density fitting and no spin–orbit coupling. The basis is Dyall's uncontracted all-electron triple-zeta one, to which we added even-tempered diffuse functions, and d and f functions in its gaps. It has no counterpoise correction. Of the functionals, r²SCAN is the main one, and only ωB97M-V has a term for dispersion.", "search": "At each distance r²SCAN searched the spins and the numbers of filled σ, π, δ and φ orbitals, in the like double-zeta basis, with real orbitals and the symmetry C2v. It moved one electron at a time, tried the neighbouring distances' configurations and orbitals, and tried opposite spins on the two atoms. The other methods ranked up to twelve of its configurations within 2 eV of its lowest, in that basis. Its own lowest few and each of theirs were then run in the triple-zeta basis, where each method gives its lowest. They all start from r²SCAN's orbitals, so they can miss a state that it puts higher or lacks, as where Hartree–Fock would part the two spins further, or slide into another of the same symmetry. No solution's stability was tested, so one may be a saddle point, and too high. For each free atom, up to eight within 2 eV were run in every method. A d-block atom was also run from every high-spin filling of its s and d orbitals, and of their hybrids. Under about 100 eV, Hartree–Fock then made a like search of its own for the pair, and gives the lower of its two results. MP2 and CCSD(T) weren't run on that search's states.", "correlated_methods": "CCSD(T) is unrestricted MP2 in the triple-zeta basis, plus the difference between CCSD(T) and MP2 in the double-zeta one, without its highest empty orbitals. For the pair it's the lowest over the configurations that are lowest in r²SCAN, ωB97M-V or MP2. A run with an amplitude over 0.6 has broken down, and isn't counted, for the pair or for an atom. CCSD(T) also needs the same Hartree–Fock determinant in both bases. So under 100 eV it isn't given where a jump in the difference between their MP2 correlation energies suggests otherwise, as at about 0.2% of points. MP2 and CCSD(T) correlate all 33 electrons.", "formulas": "ZBL, Kr–C and Molière aren't calculations of this pair. They're the general screened Coulomb formulas that simulators of sputtering and implantation use, with the last two on Firsov's screening length, as in SDTrimSP's manual (Mutzke et al., report IPP 2019-02).", "numerical_checks": "A sample of 89 pairs was searched again, about twice as widely. Atoms with open d shells are the hardest to search, and there is one such atom in 39 of those pairs, and two in 14. Of the sample's 1845 distances, the second search was over 0.05 eV lower at 5 (at worst by 0.08 eV, for Mg–La at 2.2 Å, or 4% of its energy of 2.11 eV), and the first at 4 (at worst by 0.12 eV, for Br–Zr at 2 Å, or 7.1% of its energy of -1.67 eV). At 24 test geometries of 12 pairs, a much finer grid, exact integrals on the same density, and dropping fewer nearly dependent functions each moved r²SCAN's repulsion by at most 0.004 eV, and at most 0.7%.", "lab_check": "This sort of pair hasn't been checked against measurements, which we have only for pairs of noble gases. Pairs of noble gases missed our check against 26 curves of 14 pairs, which were fitted to the scattering of fast beams between 1954 and 1974, and mostly come from one review (Leonas, Sov. Phys. Usp. 15, 266 (1973)). At the middles of those curves, from 0.4 to 78 eV, r²SCAN's closest approach is off by a mean 5.4% (the mark was 5%, the signed mean is +3.7% and the worst 13%), CCSD(T)'s by 5.4% and the ZBL formula's by 9.7%. In its changes between pairs, of a mean 0.61 Å, r²SCAN is off by 21% (the mark was a third), with the right sign in 219 of the 222 over 0.1 Å.", "doubts": ["CCSD(T) puts the free Co atom's configuration that is lowest in r²SCAN 0.6 eV over another. So the two methods' curves end in unlike atoms, and r²SCAN's last few eV are less sure, as are the formulas' errors against them.", "Some of these results are doubtful; see the notes after them."], "free_atoms_in_r²SCAN": {"C": {"spin": 2, "highest_filled_level_eV": -6.57}, "Co": {"spin": 3, "highest_filled_level_eV": -4.22}}, "energies_eV": [{"distance_Å": 0.1, "r²SCAN": 11470.0, "LDA": 11463.2, "PBE0": 11469.5, "ωB97M-V": 11472.1, "Hartree–Fock": 11474.8, "MP2": 11470.1, "CCSD(T)": 11471.1, "ZBL": 11406.8, "Kr–C": 11656.6, "Molière": 11132.3}, {"distance_Å": 0.125, "r²SCAN": 7984.9, "LDA": 7977.4, "PBE0": 7984.4, "ωB97M-V": 7987.0, "Hartree–Fock": 7990.2, "MP2": 7985.7, "CCSD(T)": 7986.5, "ZBL": 7924.3, "Kr–C": 8103.7, "Molière": 7753.9}, {"distance_Å": 0.15, "r²SCAN": 5807.1, "LDA": 5799.9, "PBE0": 5806.7, "ωB97M-V": 5809.2, "Hartree–Fock": 5812.0, "MP2": 5808.0, "CCSD(T)": 5808.7, "ZBL": 5778.3, "Kr–C": 5923.2, "Molière": 5675.8}, {"distance_Å": 0.2, "r²SCAN": 3312.5, "LDA": 3306.4, "PBE0": 3312.2, "ωB97M-V": 3313.9, "Hartree–Fock": 3315.5, "MP2": 3312.5, "CCSD(T)": 3312.8, "ZBL": 3374.1, "Kr–C": 3492.5, "Molière": 3362.0}, {"distance_Å": 0.25, "r²SCAN": 2034.2, "LDA": 2028.9, "PBE0": 2034.0, "ωB97M-V": 2035.3, "Hartree–Fock": 2036.3, "MP2": 2033.6, "CCSD(T)": 2033.9, "ZBL": 2136.8, "Kr–C": 2243.3, "Molière": 2182.2}, {"distance_Å": 0.3, "r²SCAN": 1331.1, "LDA": 1326.1, "PBE0": 1330.8, "ωB97M-V": 1332.2, "Hartree–Fock": 1332.8, "MP2": 1330.5, "CCSD(T)": 1330.8, "ZBL": 1428.5, "Kr–C": 1523.3, "Molière": 1508.1}, {"distance_Å": 0.35, "r²SCAN": 918.3, "LDA": 913.6, "PBE0": 918.2, "ωB97M-V": 919.6, "Hartree–Fock": 920.3, "MP2": 918.0, "CCSD(T)": 918.4, "ZBL": 993.6, "Kr–C": 1075.4, "Molière": 1090.5}, {"distance_Å": 0.4, "r²SCAN": 656.4, "LDA": 652.1, "PBE0": 656.5, "ωB97M-V": 657.9, "Hartree–Fock": 659.2, "MP2": 656.6, "CCSD(T)": 657.3, "ZBL": 712.8, "Kr–C": 781.7, "Molière": 815.5}, {"distance_Å": 0.45, "r²SCAN": 475.3, "LDA": 471.3, "PBE0": 475.4, "ωB97M-V": 476.9, "Hartree–Fock": 478.9, "MP2": 475.7, "CCSD(T)": 476.6, "ZBL": 524.3, "Kr–C": 581.3, "Molière": 625.5}, {"distance_Å": 0.5, "r²SCAN": 344.2, "LDA": 340.2, "PBE0": 344.3, "ωB97M-V": 345.6, "Hartree–Fock": 348.4, "MP2": 344.5, "CCSD(T)": 345.6, "ZBL": 393.8, "Kr–C": 440.4, "Molière": 489.1}, {"distance_Å": 0.6, "r²SCAN": 177.9, "LDA": 174.1, "PBE0": 178.0, "ωB97M-V": 178.7, "Hartree–Fock": 183.5, "MP2": 177.1, "CCSD(T)": 178.9, "ZBL": 233.3, "Kr–C": 264.3, "Molière": 311.8}, {"distance_Å": 0.7, "r²SCAN": 91.41, "LDA": 88.2, "PBE0": 91.5, "ωB97M-V": 92.07, "Hartree–Fock": 96.65, "MP2": 90.16, "CCSD(T)": 92.08, "ZBL": 145.5, "Kr–C": 166.3, "Molière": 206.5}, {"distance_Å": 0.8, "r²SCAN": 47.43, "LDA": 44.51, "PBE0": 47.61, "ωB97M-V": 48.03, "Hartree–Fock": 53.02, "MP2": 45.98, "CCSD(T)": 48.08, "ZBL": 94.25, "Kr–C": 108.5, "Molière": 140.3}, {"distance_Å": 0.9, "r²SCAN": 24.32, "LDA": 21.56, "PBE0": 24.59, "ωB97M-V": 24.92, "Hartree–Fock": 30.49, "MP2": 22.66, "CCSD(T)": 25.01, "ZBL": 62.88, "Kr–C": 72.95, "Molière": 97.09}, {"distance_Å": 1.0, "r²SCAN": 11.54, "LDA": 8.857, "PBE0": 11.95, "ωB97M-V": 12.21, "Hartree–Fock": 18.46, "MP2": 9.6, "CCSD(T)": 12.29, "ZBL": 42.94, "Kr–C": 50.19, "Molière": 68.08}, {"distance_Å": 1.1, "r²SCAN": 4.166, "LDA": 1.515, "PBE0": 4.723, "ωB97M-V": 4.973, "Hartree–Fock": 11.93, "MP2": 1.835, "CCSD(T)": 4.954, "ZBL": 29.9, "Kr–C": 35.19, "Molière": 48.25}, {"distance_Å": 1.2, "r²SCAN": -0.109, "LDA": -2.744, "PBE0": 0.599, "ωB97M-V": 0.863, "Hartree–Fock": 8.115, "MP2": -3.099, "CCSD(T)": 0.666, "ZBL": 21.17, "Kr–C": 25.06, "Molière": 34.49}, {"distance_Å": 1.3, "r²SCAN": -2.447, "LDA": -5.073, "PBE0": -1.608, "ωB97M-V": -1.317, "Hartree–Fock": 5.433, "MP2": -6.129, "CCSD(T)": -1.73, "ZBL": 15.2, "Kr–C": 18.06, "Molière": 24.83}, {"distance_Å": 1.4, "r²SCAN": -3.54, "LDA": -6.16, "PBE0": -2.594, "ωB97M-V": -2.28, "Hartree–Fock": 2.988, "MP2": -7.714, "CCSD(T)": -2.906, "ZBL": 11.06, "Kr–C": 13.15, "Molière": 17.98}], "closest_approach": {"about": "The turning point of a head-on collision with that energy in the centre-of-mass frame, by interpolating each method's energies.", "values": [{"energy_eV": 1, "distance_Å": {"r²SCAN": 1.168, "LDA": 1.11, "PBE0": 1.187, "ωB97M-V": 1.195, "MP2": 1.114, "CCSD(T)": 1.19, "ZBL": 2.294, "Kr–C": 2.29, "Molière": 2.354}, "formulas'_errors_in_%_of_r²SCAN's_distance": {"ZBL": 96.4, "Kr–C": 96.1, "Molière": 101.5}, "of_the_methods_but_Hartree–Fock": {"spread_in_%_of_r²SCAN's_distance": 7.3, "against_ZBL": "all stop the atoms closer together"}}, {"energy_eV": 3, "distance_Å": {"r²SCAN": 1.122, "LDA": 1.075, "PBE0": 1.135, "ωB97M-V": 1.141, "Hartree–Fock": 1.399, "MP2": 1.082, "CCSD(T)": 1.139, "ZBL": 1.853, "Kr–C": 1.897, "Molière": 1.981}, "formulas'_errors_in_%_of_r²SCAN's_distance": {"ZBL": 65.1, "Kr–C": 69.1, "Molière": 76.5}, "of_the_methods_but_Hartree–Fock": {"spread_in_%_of_r²SCAN's_distance": 5.9, "against_ZBL": "all stop the atoms closer together"}}, {"energy_eV": 10, "distance_Å": {"r²SCAN": 1.017, "LDA": 0.988, "PBE0": 1.022, "ωB97M-V": 1.025, "Hartree–Fock": 1.145, "MP2": 0.996, "CCSD(T)": 1.026, "ZBL": 1.432, "Kr–C": 1.489, "Molière": 1.586}, "formulas'_errors_in_%_of_r²SCAN's_distance": {"ZBL": 40.9, "Kr–C": 46.4, "Molière": 56.0}, "of_the_methods_but_Hartree–Fock": {"spread_in_%_of_r²SCAN's_distance": 3.7, "against_ZBL": "all stop the atoms closer together"}}, {"energy_eV": 30, "distance_Å": {"r²SCAN": 0.869, "LDA": 0.856, "PBE0": 0.87, "ωB97M-V": 0.872, "Hartree–Fock": 0.903, "MP2": 0.862, "CCSD(T)": 0.873, "ZBL": 1.099, "Kr–C": 1.146, "Molière": 1.242}, "formulas'_errors_in_%_of_r²SCAN's_distance": {"ZBL": 26.4, "Kr–C": 31.9, "Molière": 42.9}, "of_the_methods_but_Hartree–Fock": {"spread_in_%_of_r²SCAN's_distance": 1.9, "against_ZBL": "all stop the atoms closer together"}}, {"energy_eV": 100, "distance_Å": {"r²SCAN": 0.686, "LDA": 0.681, "PBE0": 0.686, "ωB97M-V": 0.687, "Hartree–Fock": 0.695, "MP2": 0.685, "CCSD(T)": 0.687, "ZBL": 0.786, "Kr–C": 0.82, "Molière": 0.892}, "formulas'_errors_in_%_of_r²SCAN's_distance": {"ZBL": 14.5, "Kr–C": 19.5, "Molière": 29.9}, "of_the_methods_but_Hartree–Fock": {"spread_in_%_of_r²SCAN's_distance": 0.9, "against_ZBL": "all stop the atoms closer together"}}, {"energy_eV": 300, "distance_Å": {"r²SCAN": 0.521, "LDA": 0.519, "PBE0": 0.521, "ωB97M-V": 0.521, "Hartree–Fock": 0.523, "MP2": 0.521, "CCSD(T)": 0.521, "ZBL": 0.551, "Kr–C": 0.574, "Molière": 0.609}, "formulas'_errors_in_%_of_r²SCAN's_distance": {"ZBL": 5.7, "Kr–C": 10.2, "Molière": 16.9}, "of_the_methods_but_Hartree–Fock": {"spread_in_%_of_r²SCAN's_distance": 0.5, "against_ZBL": "all stop the atoms closer together"}}, {"energy_eV": 1000, "distance_Å": {"r²SCAN": 0.338, "LDA": 0.3374, "PBE0": 0.338, "ωB97M-V": 0.3382, "Hartree–Fock": 0.3383, "MP2": 0.338, "CCSD(T)": 0.338, "ZBL": 0.3491, "Kr–C": 0.361, "Molière": 0.3644}, "formulas'_errors_in_%_of_r²SCAN's_distance": {"ZBL": 3.3, "Kr–C": 6.8, "Molière": 7.8}, "of_the_methods_but_Hartree–Fock": {"spread_in_%_of_r²SCAN's_distance": 0.2, "against_ZBL": "all stop the atoms closer together"}}, {"energy_eV": 3000, "distance_Å": {"r²SCAN": 0.2097, "LDA": 0.2095, "PBE0": 0.2097, "ωB97M-V": 0.2097, "Hartree–Fock": 0.2098, "MP2": 0.2097, "CCSD(T)": 0.2097, "ZBL": 0.2122, "Kr–C": 0.2163, "Molière": 0.2124}, "formulas'_errors_in_%_of_r²SCAN's_distance": {"ZBL": 1.2, "Kr–C": 3.2, "Molière": 1.3}, "of_the_methods_but_Hartree–Fock": {"spread_in_%_of_r²SCAN's_distance": 0.1, "against_ZBL": "all stop the atoms closer together"}}]}, "momentum_transfer_cross_section": {"about": "The classical scattering integral of 1 − cos θ over the impact area, at that energy in the centre-of-mass frame, by our own quadrature. A calculated curve counts only where it's positive, so the pair's attraction is left out. The nuclear stopping is the energy that the moving atom loses to one at rest, integrated over the impact area, and so is that area times half its loss in a head-on collision. It's for the elements' mean masses, and leaves out electronic stopping.", "values": [{"energy_eV": 100, "area_Å²": {"r²SCAN": 1.74, "LDA": 1.71, "PBE0": 1.74, "ωB97M-V": 1.75, "MP2": 1.73, "CCSD(T)": 1.75, "ZBL": 2.42, "Kr–C": 2.64, "Molière": 3.13}, "formulas'_errors_in_%_of_r²SCAN's_area": {"ZBL": 38.8, "Kr–C": 51.3, "Molière": 79.6}, "nuclear_stopping": {"C on Co": {"energy_in_the_laboratory_eV": 120, "eV_Å²": {"r²SCAN": 59.0, "ZBL": 81.8}}, "Co on C": {"energy_in_the_laboratory_eV": 591, "eV_Å²": {"r²SCAN": 289.0, "ZBL": 401.0}}}}, {"energy_eV": 300, "area_Å²": {"r²SCAN": 1.05, "LDA": 1.04, "PBE0": 1.05, "ωB97M-V": 1.05, "MP2": 1.05, "CCSD(T)": 1.05, "ZBL": 1.24, "Kr–C": 1.35, "Molière": 1.57}, "formulas'_errors_in_%_of_r²SCAN's_area": {"ZBL": 18.0, "Kr–C": 28.6, "Molière": 49.2}, "nuclear_stopping": {"C on Co": {"energy_in_the_laboratory_eV": 361, "eV_Å²": {"r²SCAN": 107.0, "ZBL": 126.0}}, "Co on C": {"energy_in_the_laboratory_eV": 1772, "eV_Å²": {"r²SCAN": 523.0, "ZBL": 618.0}}}}, {"energy_eV": 1000, "area_Å²": {"r²SCAN": 0.497, "LDA": 0.495, "PBE0": 0.497, "ωB97M-V": 0.498, "MP2": 0.498, "CCSD(T)": 0.498, "ZBL": 0.53, "Kr–C": 0.573, "Molière": 0.612}, "formulas'_errors_in_%_of_r²SCAN's_area": {"ZBL": 6.6, "Kr–C": 15.2, "Molière": 23.2}, "nuclear_stopping": {"C on Co": {"energy_in_the_laboratory_eV": 1204, "eV_Å²": {"r²SCAN": 168.0, "ZBL": 179.0}}, "Co on C": {"energy_in_the_laboratory_eV": 5907, "eV_Å²": {"r²SCAN": 826.0, "ZBL": 880.0}}}}, {"energy_eV": 3000, "area_Å²": {"r²SCAN": 0.204, "LDA": 0.204, "PBE0": 0.204, "ωB97M-V": 0.204, "MP2": 0.204, "CCSD(T)": 0.204, "ZBL": 0.213, "Kr–C": 0.225, "Molière": 0.224}, "formulas'_errors_in_%_of_r²SCAN's_area": {"ZBL": 4.4, "Kr–C": 10.2, "Molière": 9.4}, "nuclear_stopping": {"C on Co": {"energy_in_the_laboratory_eV": 3611, "eV_Å²": {"r²SCAN": 208.0, "ZBL": 217.0}}, "Co on C": {"energy_in_the_laboratory_eV": 17720, "eV_Å²": {"r²SCAN": 1020.0, "ZBL": 1060.0}}}}]}, "electronic_states": {"about": "In r²SCAN. The screening is the energy as a share of the bare nuclei's repulsion. The spin is the excess of electrons with one spin over those with the other, or 2S. Where S² is well over S(S + 1), the determinant mixes several spin states, and its spin needn't be the true ground state's. Other methods' spins are given where their lowest configuration's differs. A dipole is positive if the second atom's end is. The next configuration's energy is over the lowest's, and is given only where one that was run lies within 1 eV. It has to differ in its numbers of σ, π, δ or φ electrons, or of doubly filled orbitals.", "values": [{"distance_Å": 0.1, "screening": 0.492, "electrons": "15 σ, 14 π, 4 δ", "spin": 3, "S²": 3.75, "highest_filled_level_eV": -5.54, "dipole_D": -0.18, "next_configuration_eV": 0.8, "starts_tried": 9}, {"distance_Å": 0.125, "screening": 0.428, "electrons": "15 σ, 14 π, 4 δ", "spin": 3, "S²": 3.75, "highest_filled_level_eV": -5.46, "dipole_D": -0.01, "next_configuration_eV": 0.78, "starts_tried": 10}, {"distance_Å": 0.15, "screening": 0.373, "electrons": "15 σ, 14 π, 4 δ", "spin": 3, "S²": 3.75, "highest_filled_level_eV": -5.35, "dipole_D": 0.24, "next_configuration_eV": 0.6, "starts_tried": 10}, {"distance_Å": 0.2, "screening": 0.284, "electrons": "15 σ, 14 π, 4 δ", "spin": 3, "S²": 3.75, "highest_filled_level_eV": -5.0, "dipole_D": 0.57, "spin_in_other_methods": {"LDA": 1, "PBE0": 1, "ωB97M-V": 1, "CCSD(T)": 1}, "next_configuration_eV": 0.07, "starts_tried": 11}, {"distance_Å": 0.25, "screening": 0.218, "electrons": "16 σ, 13 π, 4 δ", "spin": 1, "S²": 0.77, "highest_filled_level_eV": -4.55, "dipole_D": -1.71, "spin_in_other_methods": {"Hartree–Fock": 3}, "next_configuration_eV": 0.12, "starts_tried": 11}, {"distance_Å": 0.3, "screening": 0.171, "electrons": "16 σ, 13 π, 4 δ", "spin": 1, "S²": 0.77, "highest_filled_level_eV": -4.6, "dipole_D": -2.07, "spin_in_other_methods": {"Hartree–Fock": 3}, "next_configuration_eV": 0.02, "starts_tried": 12}, {"distance_Å": 0.35, "screening": 0.138, "electrons": "15 σ, 14 π, 4 δ", "spin": 3, "S²": 3.75, "highest_filled_level_eV": -4.72, "dipole_D": -0.15, "spin_in_other_methods": {"LDA": 1, "PBE0": 1, "ωB97M-V": 1, "CCSD(T)": 1}, "next_configuration_eV": 0.16, "starts_tried": 12}, {"distance_Å": 0.4, "screening": 0.113, "electrons": "15 σ, 14 π, 4 δ", "spin": 3, "S²": 3.75, "highest_filled_level_eV": -4.73, "dipole_D": -0.54, "spin_in_other_methods": {"LDA": 1, "ωB97M-V": 1, "CCSD(T)": 1}, "next_configuration_eV": 0.33, "starts_tried": 12}, {"distance_Å": 0.45, "screening": 0.0917, "electrons": "15 σ, 14 π, 4 δ", "spin": 3, "S²": 3.75, "highest_filled_level_eV": -4.72, "dipole_D": -0.92, "next_configuration_eV": 0.46, "starts_tried": 12}, {"distance_Å": 0.5, "screening": 0.0738, "electrons": "15 σ, 14 π, 4 δ", "spin": 3, "S²": 3.75, "highest_filled_level_eV": -4.69, "dipole_D": -1.06, "spin_in_other_methods": {"LDA": 1}, "next_configuration_eV": 0.44, "starts_tried": 12}, {"distance_Å": 0.6, "screening": 0.0458, "electrons": "17 σ, 12 π, 4 δ", "spin": 1, "S²": 0.75, "highest_filled_level_eV": -3.59, "dipole_D": -1.11, "next_configuration_eV": 0.57, "starts_tried": 9}, {"distance_Å": 0.7, "screening": 0.0274, "electrons": "17 σ, 12 π, 4 δ", "spin": 1, "S²": 0.75, "highest_filled_level_eV": -3.53, "dipole_D": -1.73, "starts_tried": 7}, {"distance_Å": 0.8, "screening": 0.0163, "electrons": "17 σ, 12 π, 4 δ", "spin": 1, "S²": 0.75, "highest_filled_level_eV": -3.66, "dipole_D": -1.72, "starts_tried": 6}, {"distance_Å": 0.9, "screening": 0.00938, "electrons": "17 σ, 12 π, 4 δ", "spin": 1, "S²": 0.75, "highest_filled_level_eV": -3.87, "dipole_D": -1.35, "starts_tried": 11}, {"distance_Å": 1.0, "screening": 0.00495, "electrons": "17 σ, 12 π, 4 δ", "spin": 1, "S²": 0.75, "highest_filled_level_eV": -4.13, "dipole_D": -0.81, "starts_tried": 14}, {"distance_Å": 1.1, "screening": 0.00196, "electrons": "17 σ, 12 π, 4 δ", "spin": 1, "S²": 0.75, "highest_filled_level_eV": -4.4, "dipole_D": -0.18, "starts_tried": 14}, {"distance_Å": 1.2, "screening": -5.59e-05, "electrons": "17 σ, 12 π, 4 δ", "spin": 1, "S²": 0.75, "highest_filled_level_eV": -4.65, "dipole_D": 0.47, "spin_in_other_methods": {"Hartree–Fock": 3}, "starts_tried": 31}, {"distance_Å": 1.3, "screening": -0.00136, "electrons": "17 σ, 12 π, 4 δ", "spin": 1, "S²": 0.75, "highest_filled_level_eV": -4.84, "dipole_D": 1.09, "spin_in_other_methods": {"Hartree–Fock": 3}, "starts_tried": 31}, {"distance_Å": 1.4, "screening": -0.00212, "electrons": "17 σ, 12 π, 4 δ", "spin": 1, "S²": 0.75, "highest_filled_level_eV": -4.65, "dipole_D": 1.65, "next_configuration_eV": 0.57, "starts_tried": 31}]}, "convergence_with_the_basis": [{"distance_Å": 0.2, "r²SCAN_eV": {"double_zeta": 3326.1, "triple_zeta": 3312.5, "quadruple_zeta": 3311.9}, "triple_over_quadruple_in_%": 0.0}, {"distance_Å": 0.5, "r²SCAN_eV": {"double_zeta": 349.5, "triple_zeta": 344.2, "quadruple_zeta": 343.8}, "triple_over_quadruple_in_%": 0.1}, {"distance_Å": 0.9, "r²SCAN_eV": {"double_zeta": 25.39, "triple_zeta": 24.32, "quadruple_zeta": 24.26}, "triple_over_quadruple_in_%": 0.2}, {"distance_Å": 1.1, "r²SCAN_eV": {"double_zeta": 4.649, "triple_zeta": 4.166, "quadruple_zeta": 4.128}, "triple_over_quadruple_in_%": 0.9}], "against_VASP": {"about": "How close VASP's PAW files can come. These are other runs than those above: r²SCAN without spin and with Fermi smearing of 0.3 eV, for the pair and its atoms, so that both codes treat spin and occupations alike. The values are free energies. VASP had its PBE-made files, a cubic box of 11 Å and the stated cutoff. Its error is against PySCF with all electrons, and includes those of its frozen cores, its overlapping spheres, its cutoff and its box, and that of PySCF's basis. The box's reached 3.5% in tests with Cs, at 3 eV. VASP's error is given as a percentage only where the all-electron repulsion is over 3 eV. A null is a run that didn't converge or finish, as VASP's may not where its spheres overlap far.", "values": [{"distance_Å": 0.6, "all_electrons_eV": 175.2, "VASP_eV": {"C and Co at 400 eV": 149.5, "C and Co_pv at 400 eV": 229.5, "C_h_GW and Co_sv_GW at 900 eV": 152.9}, "error_in_%": {"C and Co at 400 eV": -14.7, "C and Co_pv at 400 eV": 31.0, "C_h_GW and Co_sv_GW at 900 eV": -12.7}}, {"distance_Å": 0.7, "all_electrons_eV": 88.79, "VASP_eV": {"C and Co at 400 eV": 87.81, "C and Co_pv at 400 eV": 124.1, "C_h_GW and Co_sv_GW at 900 eV": 77.05}, "error_in_%": {"C and Co at 400 eV": -1.1, "C and Co_pv at 400 eV": 39.8, "C_h_GW and Co_sv_GW at 900 eV": -13.2}}, {"distance_Å": 0.8, "all_electrons_eV": 44.84, "VASP_eV": {"C and Co at 400 eV": 50.64, "C and Co_pv at 400 eV": 65.22, "C_h_GW and Co_sv_GW at 900 eV": 40.14}, "error_in_%": {"C and Co at 400 eV": 12.9, "C and Co_pv at 400 eV": 45.4, "C_h_GW and Co_sv_GW at 900 eV": -10.5}}, {"distance_Å": 0.9, "all_electrons_eV": 21.73, "VASP_eV": {"C and Co at 400 eV": 27.38, "C and Co_pv at 400 eV": 32.86, "C_h_GW and Co_sv_GW at 900 eV": 20.44}, "error_in_%": {"C and Co at 400 eV": 26.0, "C and Co_pv at 400 eV": 51.2, "C_h_GW and Co_sv_GW at 900 eV": -6.0}}, {"distance_Å": 1.0, "all_electrons_eV": 8.95, "VASP_eV": {"C and Co at 400 eV": 12.97, "C and Co_pv at 400 eV": 15.05, "C_h_GW and Co_sv_GW at 900 eV": 8.807}, "error_in_%": {"C and Co at 400 eV": 44.9, "C and Co_pv at 400 eV": 68.2, "C_h_GW and Co_sv_GW at 900 eV": -1.6}}, {"distance_Å": 1.1, "all_electrons_eV": 1.557, "VASP_eV": {"C and Co at 400 eV": 4.095, "C and Co_pv at 400 eV": 4.981, "C_h_GW and Co_sv_GW at 900 eV": 1.654}}, {"distance_Å": 1.2, "all_electrons_eV": -2.749, "VASP_eV": {"C and Co at 400 eV": -1.259, "C and Co_pv at 400 eV": -0.85, "C_h_GW and Co_sv_GW at 900 eV": -2.655}}, {"distance_Å": 1.3, "all_electrons_eV": -5.139, "VASP_eV": {"C and Co at 400 eV": -4.309, "C and Co_pv at 400 eV": -4.131, "C_h_GW and Co_sv_GW at 900 eV": -5.073}}, {"distance_Å": 1.4, "all_electrons_eV": -6.307, "VASP_eV": {"C and Co at 400 eV": -5.86, "C and Co_pv at 400 eV": -5.798, "C_h_GW and Co_sv_GW at 900 eV": -6.258}}, {"distance_Å": 1.5, "all_electrons_eV": -6.704, "VASP_eV": {"C and Co at 400 eV": -6.464, "C and Co_pv at 400 eV": -6.446, "C_h_GW and Co_sv_GW at 900 eV": -6.666}}, {"distance_Å": 1.6, "all_electrons_eV": -6.63, "VASP_eV": {"C and Co at 400 eV": -6.497, "C and Co_pv at 400 eV": -6.49, "C_h_GW and Co_sv_GW at 900 eV": -6.601}}, {"distance_Å": 1.8, "all_electrons_eV": -5.788, "VASP_eV": {"C and Co at 400 eV": -5.738, "C and Co_pv at 400 eV": -5.734, "C_h_GW and Co_sv_GW at 900 eV": -5.768}}]}, "notes_on_the_results": {"doubts": ["At 1, 1.1, 1.2, 1.3, 1.4 Å MP2 is over 1.5 eV and over 10% from CCSD(T), so its second order isn't enough there."]}, "run_times": ["a free atom's levels in PySCF, in r²SCAN and then Hartree–Fock, to choose its frozen core, 2 runs (1 atoms): 2 to 7 s each on 16 vCPUs (AMD EPYC).", "all-electron runs of a free atom in PySCF: a search of its configurations in r²SCAN, and then LDA, PBE0, ωB97M-V, Hartree–Fock, MP2 and CCSD(T), 2 runs (1 atoms): 6 to 323 s each on 16 vCPUs (AMD EPYC).", "all-electron runs of the pair at each distance in PySCF: a search of its configurations in r²SCAN, and then LDA, PBE0, ωB97M-V, Hartree–Fock, MP2 and CCSD(T) (2 atoms): 4,175 s on 16 vCPUs (AMD EPYC).", "a search of the pair's configurations, in all-electron Hartree–Fock in PySCF (2 atoms): 269 s on 16 vCPUs (AMD EPYC).", "all-electron runs of a free atom in PySCF, from each high-spin filling of its s and d orbitals: r²SCAN, LDA, PBE0, ωB97M-V, Hartree–Fock, MP2 and CCSD(T) (1 atoms): 231 s on 16 vCPUs (AMD EPYC).", "all-electron r²SCAN single points without spin in PySCF, of the pair and its atoms (2 atoms): 67 s on 16 vCPUs (AMD EPYC)."]}